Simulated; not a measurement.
{"formula": "Ti", "space_group": "P6_3/mmc", "property": "sound speeds, the Debye temperature, and rough estimates of the thermal conductivity", "method": {"name": "Christoffel's equation for sound, starting from the crystal as relaxed in rVV10", "program": "VASP 6.6.1", "run_in": "rVV10", "by_quantity": ["Debye temperature, longitudinal speed of sound, transverse speed of sound: rVV10, from the elastic constants"], "in_general": "The elastic constants, from strained cells in the ground state's own method, give the speeds and the Debye temperature. Cahill's model gives the conductivity of a glass, and Slack's formula a rough one for the crystal, with no scattering calculated and the anharmonicity guessed from Poisson's ratio. In our test on 51 measured crystals, with r²SCAN's elastic constants, Slack's was typically off by a factor of 2.6, either way. The ground state's own program gives the stresses. Our own scripts fit the elastic constants to them, and apply the published formulas."}, "structure": {"cell": {"a": 2.938, "c": 4.655}, "sites": [["Ti", "2c", "1/3", "2/3", 0.25]], "relaxed_in": "rVV10", "starting_structure": "a measured one from the Crystallography Open Database"}, "values": {"longitudinal_sound_speed_of_a_polycrystal_in_km/s": 6.25, "shear_sound_speed_of_a_polycrystal_in_km/s": 3.21, "Debye_mean_of_the_sound_speeds_in_km/s": 3.6, "highest_sound_speed_in_any_direction_in_km/s": 6.5, "lowest_sound_speed_in_any_direction_in_km/s": 3.08, "acoustic_impedance_of_a_polycrystal_in_MRayl": 28.5, "Debye_temperature_from_the_elastic_constants_in_K": 413, "least_lattice_thermal_conductivity_at_300_K_by_Cahill's_model_in_W/(m_K)": 0.91, "lattice_thermal_conductivity_at_300_K_by_Slack's_formula_in_W/(m_K)": null}, "notes_on_the_results": {"notes": ["Sound, from the elastic constants by VASP's rVV10: in a polycrystal 6.25 km/s lengthwise and 3.21 in shear, from a bulk modulus of 115 GPa, a shear modulus of 47.2 GPa and a density of 4.57 g/cm³. Its acoustic impedance is 28.5 MRayl.", "The three waves' speeds in km/s are 6.28, 3.21 and 3.08 along a; 6.50, 3.08 and 3.08 along c. Over all directions they range from 3.08 to 6.50.", "Debye temperature: 413 K, from a mean speed of 3.60 km/s, which is over the single crystal's directions and weights the slowest waves most.", "Cahill's model gives 0.91 W/(m K) at 300 K for the conductivity that its lattice would have as a glass, which is roughly the least that it could have.", "In rVV10 it is a metal, whose electrons carry and scatter heat, so Slack's estimate is left out."]}, "run_times": {"this_calculation": ["The learned potential PET-OMat, finite-difference Hessian to precondition DFT's relaxation, 4 runs (2 atoms): 1 to 10 s each on 4 vCPUs (Intel Xeon), summing to 22 s.", "VASP, rVV10 relaxation in a fixed cell for the elastic constants, 4 runs (2 atoms, 14,112 k-points): from 45 s (1 step) to 16 min (3 steps) on 16 vCPUs, summing to 26 min.", "Together these used 6.9 vCPU-hours."]}}